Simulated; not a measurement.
{"formula": "Sc4AsSe2", "space_group": "Cmcm", "property": "relaxed structure and formation energy", "method": {"name": "r²SCAN", "program": "dft", "known_error": "On compounds other than oxides and halides in our tests, it missed measured formation enthalpies by 0.06 eV per atom and volumes by 1.6% on average. Its competing phases and elements may have used one too. Put on one zero, their energies agreed within 0.13 meV per atom in nine of ten, but about one magnetic run in fifty ended in another state."}, "notes": ["A learned potential took the relaxation's first steps, and DFT finished it. No distortion of lower symmetry was looked for, except any that an order of spins or orbitals brings, so the crystal may be unstable against one.", "The hull is built from a list of measured and predicted phases of these elements, in the same method. Most of those were relaxed by a learned potential and then loosely by DFT, which in a few left the potential's cell as it was.", "In our tests the cohesive energies of 22 transition metals missed by 0.4 eV per atom on average, and a compound carries its elements' errors in proportion.", "The states at the Fermi level are averaged over about 0.1 eV.", "A label such as Sc1 counts that element's sites, in the structure's order.", "The formation energy is relative to hcp Sc (ferromagnetic in r²SCAN, unlike the real metal; the moments lower it by about 40 meV per atom), black As (not its usual form) and trigonal Se.", "Our list of phases has no other structure of this formula, so none was compared."], "values": {"formation_energy_eV_per_atom": -1.448, "energy_above_hull_meV_per_atom": 86, "cohesive_energy_eV_per_atom": 4.88, "band_gap_eV": 0.0, "states_at_fermi_level_per_eV_per_atom": 0.67, "unenhanced_sommerfeld_coefficient_mJ_per_K2_per_mol_of_atoms": 1.57, "density_g_per_cm3": 4.67, "volume_Å3_per_atom": 20.98, "magnetic_order": "none", "dimensions_of_bonding": 3, "is_polar": false, "nearest_neighbours_Å": {"Sc–Se": 2.59, "Sc–As": 2.69}, "neighbours": {"Sc1": "4 Se at 2.67 Å, 2 As at 3.40 Å and 12 Sc at 3.68 to 3.82 Å [ScSe₄As₂ octahedron, uneven bonds]", "Sc2": "2 Se at 2.59 Å, 2 As at 2.69 Å and 12 Sc at 3.70 to 3.77 Å", "Sc3": "3 Se (1 at 2.61 and 2 at 2.69 Å), 2 As at 2.84 Å and 11 Sc (1 at 3.08 and 10 at 3.68 to 3.82 Å)", "As": "8 Sc (2 at 2.69, 4 at 2.84 and 2 at 3.40 Å)", "Se": "6 Sc at 2.59 to 2.69 Å"}, "lowest_mixture_of_other_formulas": [{"formula": "Sc2AsSe", "space_group": "P6_3/mmc", "share_of_atoms": 0.571, "formation_energy_eV_per_atom": -1.767, "structure_is_from": "Alexandria"}, {"formula": "ScSe", "space_group": "P6_3/mmc", "share_of_atoms": 0.286, "formation_energy_eV_per_atom": -1.836, "structure_is_by_analogy": true}, {"formula": "Sc", "share_of_atoms": 0.143}], "energy_above_that_mixture_meV_per_atom": 86}, "structure": {"cell": {"a": 3.766, "b": 12.347, "c": 12.634}, "sites": [["Sc", "4a", 0, 0, 0], ["Sc", "4c", 0, 0.4461, 0.25], ["Sc", "8f", 0, 0.2798, 0.6282], ["As", "4c", 0, 0.1022, 0.25], ["Se", "8f", 0, 0.361, 0.0628]], "relaxed_in": "r²SCAN", "before_relaxation": {"source": "a calculated one from the Alexandria database", "space_group": "Cmcm", "cell": {"a": 3.777, "b": 12.416, "c": 12.635}, "sites": [["Sc", "4a", 0, 0, 0], ["Sc", "4c", 0, 0.4478, 0.25], ["Sc", "8f", 0, 0.28, 0.6278], ["As", "4c", 0, 0.1029, 0.25], ["Se", "8f", 0, 0.361, 0.0633]]}}, "notes_on_the_results": {"notes": ["The ScSe in the mixture lies 33 meV per atom below a measured form, which is in space group Fm-3m (COD 1537916).", "No lower state came from starting with parallel or opposed spins."]}, "run_times": {"relaxation_and_ground_state": ["The learned potential PET-MAD, first guess at the structure, which DFT may not use (14 atoms): 9 s on 4 vCPUs (AMD EPYC).", "r²SCAN single point, 9 runs: from 23 s (14 atoms, 180 k-points, light settings) to 2.5 min (28 atoms, 90 k-points, spin-polarised, light settings) on 4 vCPUs, summing to 11 min.", "r²SCAN single point, 3 runs (14 atoms): from 14 s (180 k-points, spin-polarised, light settings) to 17 s (324 k-points) on 16 vCPUs, summing to 46 s.", "r²SCAN relaxation (14 atoms, 180 k-points, 5 steps): 11 s on 16 vCPUs (AMD EPYC).", "r²SCAN single point with band energies (14 atoms, 192 k-points, bands at 147 k-points): 37 s on 4 vCPUs (AMD EPYC 9R45).", "Together these used 61 vCPU-minutes."]}}